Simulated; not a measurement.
{"formula": "Ba6Sr3Mg", "space_group": "P2_1/m", "property": "magnetic moments under pressure", "method": {"name": "r²SCAN, from cells of slightly less and more volume with the shape and atoms relaxed, at 0 K", "program": "dft", "known_error": "In our tests of r²SCAN on three strongly magnetic metals, the net moment's fall with pressure was within 12% of the measured one in two of them, but three times too small in YFe₂, and in 29 crystals whose d ln m/d ln V was 1 or more, another meta-GGA found no magnetic order in half, and typically differed by a factor of two in the rest."}, "caution": "The crystal's structure or ground state is in some doubt; see the notes after the results.", "values": {"log_moment_slope_with_log_volume": -0.02, "hydrostatic_bulk_modulus_GPa": 10.1}, "structure": {"cell": {"a": 11.563, "b": 6.929, "c": 15.751, "beta": 114.56}, "sites": [["Ba", "2e", 0.0307, 0.25, 0.4238], ["Ba", "2e", 0.134, 0.25, 0.7435], ["Ba", "2e", 0.2189, 0.25, 1.028], ["Ba", "2e", 0.442, 0.25, 0.6356], ["Ba", "2e", 0.6311, 0.25, 0.2234], ["Ba", "2e", 0.8503, 0.25, 0.842], ["Sr", "2e", 0.3137, 0.25, 0.3246], ["Sr", "2e", 0.5551, 0.25, 0.9449], ["Sr", "2e", 0.7256, 0.25, 0.5284], ["Mg", "2e", 0.9319, 0.25, 0.1314]], "relaxed_in": "r²SCAN", "starting_structure": "a calculated one from the Alexandria database"}, "ground_state": {"method": "r²SCAN", "program": "dft", "energy_above_hull_meV_per_atom": 18, "magnetic_order": "ferromagnetic", "kind_of_order_is_decided_in_this_method": false}, "notes_on_the_results": {"notes": ["With 2% less and more volume (steps of 0.02 in ln V), and the shape and atoms relaxed, in the same magnetic order, the pressure changes by +0.21 and −0.20 GPa, which is a bulk modulus of 10.1 GPa. Each 1% of volume changes a by 0.31%, b by 0.37% and c by 0.30%, and the angles too.", "The integral of the spin density's size, which is 0.61 μB per atom, changes by +0.04% when squeezed and by −0.05% when stretched, so d ln m/d ln V is −0.02. The net moment changes by +0.028 and −0.029 μB per formula unit.", "The remaining notes are on the crystal's structure and ground state.", "The crystal's relaxation moved far from the starting structure.", "The magnetic order is undecided, since a rougher run with opposed spins, which are slight within the atomic spheres, ended near or below parallel spins and wasn't followed up. DFT often gives a metal weak moments that the real one lacks, so this one's may not be real."]}, "run_times": {"this_property": ["r²SCAN relaxation in a fixed cell, 7 runs (20 atoms, 96 k-points, spin-polarised): from 3.5 min (1 step) to 9.1 min (4 steps) on 16 vCPUs (Intel Xeon), summing to 45 min."]}}